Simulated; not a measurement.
{"formula": "Sr3Sc(BO3)3", "space_group": "R-3", "property": "lattice thermal conductivity", "of": {"temperature_K": 600}, "method": {"name": "the phonons' Boltzmann equation with three-phonon, four-phonon and isotope scattering, and wave-like tunnelling between branches, on forces from r²SCAN", "program": "The DFT code, phono3py 4.13 and FourPhonon 1.3, with our own scripts for the force constants", "known_error": "In our test of r²SCAN near 300 K on 7 crystals with such strongly damped phonons, it was typically a factor of 1.4 from the measured value, and mostly too low."}, "notes": ["The conductivity is a mean over directions, for the perfect lattice as it is at 0 K, whether or not that survives to this temperature.", "The force constants were fitted to the forces in 48 randomly displaced supercells, with Born charges found by perturbation theory with r²SCAN.", "The strongest bonds set the cubic forces' share, which says little of a loosely held atom.", "The carriers' medians are weighted by the heat that each mode carries, and that of the free path needn't be the product of the other two. These medians follow whichever modes still carry the heat, so more scattering can raise them.", "Branches are counted from the lowest at each wavevector.", "The phonons' mesh has 135 wavevectors, and a listed mode's share of the heat is that of all its equivalent wavevectors together. The modes nearest Γ also stand for the longer waves that the mesh misses, so their shares, and those of the lowest frequencies, depend on the mesh. The four-phonon rates are sampled at random, so the lifetime and share of a mode that is scattered mostly that way can be far off.", "Tunnelling between branches is in the conductivity, and is left out of the shares of the heat and of the medians.", "The grains' walls are taken to scatter every phonon. The values by axis within one grain have the bulk crystal's tunnelling.", "An element's sites are numbered in the order in which the structure lists them.", "Wavevectors q are in the reciprocal axes of the conventional cell.", "The remaining notes are on the crystal's structure and ground state.", "The gap in r²SCAN is typically 20 to 30% too narrow, by our tests."], "caution": "Some of these results are doubtful; see the notes after them.", "structure": {"cell": {"a": 12.119, "c": 9.193}, "sites": [["Sr", "18f", 0.0404, 0.4709, 0.3088], ["Sc", "3a", 0, 0, 0], ["Sc", "3b", 0, 0, 0.5], ["B", "18f", 0.0569, 0.1931, 0.2333], ["O", "18f", 0.006, 0.2646, 0.1857], ["O", "18f", 0.0338, 0.8788, 0.1394], ["O", "18f", 0.0526, 0.1645, 0.3799]], "relaxed_in": "r²SCAN", "starting_structure": "a measured one from the Crystallography Open Database"}, "values": {"conductivity_W_per_m_K": 1.3, "conductivity_by_axis_W_per_m_K": {"a": 1.1, "b": 1.1, "c": 1.5}, "isotopically_pure_conductivity_W_per_m_K": 1.3, "conductivity_in_100_nm_grains_W_per_m_K": 1.2, "conductivity_by_axis_within_one_100_nm_grain_W_per_m_K": {"a": 1.1, "b": 1.1, "c": 1.4}, "frequency_below_which_heat_is_carried_in_100_nm_grains_cm-1": {"50%": 61, "90%": 311}, "percent_of_heat_by_the_lowest_three_branches_in_100_nm_grains": 73, "lattice_thermal_diffusivity_mm2_per_s": 0.43, "isochoric_heat_capacity_MJ_per_m3_K": 2.94, "heat_carriers": {"median_free_path_nm": 5.8, "median_speed_km_per_s": 3.0, "median_lifetime_ps": 1.8, "percent_of_heat_capacity_that_carries_half_the_heat": 0.57}, "frequency_below_which_heat_is_carried_cm-1": {"50%": 58, "90%": 288}, "percent_of_heat_by_frequency_cm-1": {"0 to 50": 41, "50 to 100": 36, "100 to 150": 5, "150 to 200": 3, "200 to 250": 3, "250 to 300": 3, "300 to 350": 2, "350 to 400": 3, "over 400": 5}, "percent_of_heat_by_branch": {"1": 30, "2": 28, "3": 17, "4": 1, "5": 1, "6": 0, "7 to 96": 23}, "modes_that_carry_the_most_heat": [{"branch": 3, "at": "q = (1/3, 0, 0)", "equivalent_wavevectors": 6, "frequency_cm-1": 59, "speed_km_per_s": 5.0, "lifetime_ps": 1.9, "percent_of_heat": 6.4}, {"branch": 2, "at": "q = (1/3, 0, 0)", "equivalent_wavevectors": 6, "frequency_cm-1": 39, "speed_km_per_s": 3.6, "lifetime_ps": 3.6, "percent_of_heat": 6.4}, {"branch": 1, "at": "q = (1/3, 0, 0)", "equivalent_wavevectors": 6, "frequency_cm-1": 30, "speed_km_per_s": 2.9, "lifetime_ps": 5.2, "percent_of_heat": 6.3}, {"branch": 2, "at": "q = (0, 1/3, 1/5)", "equivalent_wavevectors": 6, "frequency_cm-1": 44, "speed_km_per_s": 3.1, "lifetime_ps": 5.0, "percent_of_heat": 5.4}, {"branch": 1, "at": "q = (0, 1/3, 1/5)", "equivalent_wavevectors": 6, "frequency_cm-1": 40, "speed_km_per_s": 3.2, "lifetime_ps": 4.1, "percent_of_heat": 4.8}, {"branch": 2, "at": "q = (1/3, 0, 1/5)", "equivalent_wavevectors": 6, "frequency_cm-1": 44, "speed_km_per_s": 3.1, "lifetime_ps": 3.4, "percent_of_heat": 3.8}, {"branch": 3, "at": "q = (0, 0, 1/5)", "equivalent_wavevectors": 2, "frequency_cm-1": 48, "speed_km_per_s": 6.2, "lifetime_ps": 3.0, "percent_of_heat": 3.6}, {"branch": 1, "at": "q = (1/3, 0, 1/5)", "equivalent_wavevectors": 6, "frequency_cm-1": 41, "speed_km_per_s": 3.5, "lifetime_ps": 2.6, "percent_of_heat": 3.4}], "heat_capacity_weighted_anharmonic_linewidth_percent_of_frequency": 5.8, "that_linewidth_without_four_phonon_scattering_percent": 3.8, "cubic_forces_at_classical_thermal_displacements_percent_of_harmonic": 19, "four_phonon_percent_of_heat_carrying_phonons_scattering": 18, "tunnelling_percent_of_conductivity": 46}, "ground_state": {"method": "r²SCAN", "program": "dft", "energy_above_hull_meV_per_atom": 0, "magnetic_order": "none"}, "notes_on_the_results": {"notes": ["The conductivity would be 14% higher without four-phonon scattering, and unchanged in the relaxation-time approximation.", "Our own correction for the longest sound waves, which phono3py's mesh samples poorly, gives 11% of the conductivity.", "Tunnelling isn't calculated again for the mean values without four-phonon scattering, with one isotope of each element and in grains, but is held at 0.59 W/(m K).", "By the fitted force constants, the lowest optical mode at Γ is 99 cm⁻¹, moving the atoms mostly perpendicular to c, with 95% of its kinetic energy on Sr; and the lowest mode of the waves that double the cell, at q = (1/2, 0, 1/2), is 65 cm⁻¹, with 70% of its kinetic energy on Sr and 20% on O (11% on O3).", "At 600 K its phonons are strongly damped. Heat then also shifts their frequencies, which is left out, and can change the value by a third or more.", "A separate calculation of its harmonic spectrum, by frozen waves, found no imaginary mode at its own wavevectors."]}, "run_times": {"this_property": ["Drawing of randomly displaced supercells: 4 s on 4 vCPUs (AMD EPYC).", "r²SCAN single point, 50 runs: from 12 s (96 atoms, 4 k-points) to 92 s (160 atoms, 2×2×2 k-mesh) on 16 vCPUs (AMD EPYC), summing to 18 min.", "r²SCAN single point, 2 runs (96 atoms, 2 k-points): 19 to 21 s each on 4 vCPUs (AMD EPYC).", "r²SCAN DFPT permittivity and Born charges with their ground state (32 atoms, 3×3×3 k-mesh, further k-points of its own for the field's response): 15 s on 16 vCPUs (AMD EPYC).", "phono3py and FourPhonon, phonon Boltzmann transport with three-phonon scattering and randomly sampled four-phonon processes, after a fit of force constants to given forces (32 atoms, 135 three-phonon q-points): 6.1 min on 16 vCPUs (AMD EPYC).", "Together these used 6.5 vCPU-hours."]}}